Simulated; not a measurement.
{"formula": "Ca3Cu2Sn4", "space_group": "C2/m", "property": "plasma frequency and Fermi velocity", "method": {"name": "r²SCAN", "program": "The DFT code and BoltzTraP2 26.3.1", "known_error": "In our tests on 28 metals, its plasma frequencies missed the measured ones by 13% in the median and were mostly too high, most of all in the magnets Fe and FeSn, at 1.7 and 2.6 times the measured."}, "notes": ["BoltzTraP2 interpolated the bands from 757 irreducible k-points. The sums over the Fermi surface are at 300 K, without spin–orbit coupling. The plasma frequency is Drude's, unscreened. All electrons are taken to have one mean free path λ, which isn't calculated. Correlations that make electrons heavier are left out."], "structure": {"cell": {"a": 11.62, "b": 4.478, "c": 8.638, "beta": 101.87}, "sites": [["Ca", "2a", 0, 0, 0], ["Ca", "4i", 0.381, 0, 0.3036], ["Cu", "4i", 0.2908, 0, 0.6049], ["Sn", "4i", 0.089, 0, 0.3946], ["Sn", "4i", 0.294, 0, 0.916]], "relaxed_in": "r²SCAN", "starting_structure": "a calculated one from the Alexandria database"}, "values": {"plasma_frequency_eV": 3.71, "rms_fermi_velocity_1e5_m_per_s": 6.08, "resistivity_times_mean_free_path_1e-16_ohm_m2": 22.6, "lowest_plasma_frequency_eV": 2.34, "highest_plasma_frequency_eV": 4.31, "resistivity_times_mean_free_path_along_best_axis_1e-16_ohm_m2": 16.8, "resistivity_times_mean_free_path_along_worst_axis_1e-16_ohm_m2": 53.6}, "ground_state": {"method": "r²SCAN", "program": "dft", "energy_above_hull_meV_per_atom": 11, "magnetic_order": "none"}, "notes_on_the_results": {"notes": ["The plasma frequency is 4.31 eV at 9° from a, 4.16 along b and 2.34 at 9° from the normal to the ab plane, with a root mean square of 3.71. On their own k-mesh, these sums have 0.35 states per eV and atom at the Fermi level.", "The resistivity times λ is 16.8 × 10⁻¹⁶ Ω m² along b, 18.3 at 9° from a and 53.6 at 9° from the normal to the ab plane, with a harmonic mean of 22.6."]}, "run_times": {"this_property": ["r²SCAN single point with band energies, 5 runs (9 atoms, 200 k-points): from 12 s (bands at 112 k-points) to 26 s (bands at 296 k-points) on 16 vCPUs (AMD EPYC), summing to 1.8 min.", "BoltzTraP2, band interpolation and Boltzmann transport, 3 runs (9 atoms, 5 bands): from 5 s (112 irreducible k-points) to 6 s (757 irreducible k-points) on 4 vCPUs (AMD EPYC), summing to 16 s.", "Together these used 29 vCPU-minutes."]}}